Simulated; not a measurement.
{"formula": "Li8PdO6", "space_group": "R-3", "property": "spin–orbit splittings at the band edges", "method": {"name": "r²SCAN with spin–orbit coupling", "program": "dft", "known_error": "In our tests on 11 semiconductors with no atom heavier than tellurium, r²SCAN's split-off energies were typically 5% under the measured ones (in Carrier and Wei, arXiv:cond-mat/0403409), while its gaps are usually too narrow, and its spin splittings have had only one test against measurement (Sakano et al., arXiv:1205.3005)."}, "notes": ["The bands, and so the gap, were made self-consistent with spin–orbit coupling, with no atom moved.", "The crystal has an inversion, which with time reversal keeps every level twofold, so no band's spins are split.", "Coordinates of k are in the reciprocal axes of the conventional cell.", "The remaining notes are on the crystal's structure and ground state.", "In our tests on compounds of Rh, Ir, Pd, Pt or Au with oxygen or a halogen, the gap in r²SCAN was typically 30 to 50% narrower than HSE06's, which may itself be too wide."], "values": {"r²SCAN_gap_without_the_coupling_eV": 2.14, "r²SCAN_gap_with_the_coupling_eV": 2.14, "valence_top_at": "zone-boundary point k = (0, 0.5, 1)", "conduction_bottom_at": "zone-boundary point k = (0, 0.5, 1)", "valence_spin_splitting_meV": 0, "valence_spin_splitting_coefficient_α_eV_Å": 0, "conduction_spin_splitting_meV": 0, "conduction_spin_splitting_coefficient_α_eV_Å": 0}, "structure": {"cell": {"a": 5.381, "c": 14.883}, "sites": [["Li", "6c", 0, 0, 0.342], ["Li", "18f", 0.0161, 0.3158, 0.2162], ["Pd", "3a", 0, 0, 0], ["O", "18f", 0.0123, 0.3159, 0.0799]], "relaxed_in": "r²SCAN", "starting_structure": "a calculated one, made by putting other elements into a structure from the Materials Project or the Crystallography Open Database and relaxing it with the learned potential PET-OMat"}, "ground_state": {"method": "r²SCAN", "program": "dft", "energy_above_hull_meV_per_atom": 4, "magnetic_order": "none"}, "notes_on_the_results": {"notes": ["Without the coupling, neither edge is a threefold level that lies clear of the other bands, so no split-off energy is given."]}, "run_times": {"this_property": ["r²SCAN+SOC single point with band energies (15 atoms, 98 k-points, with a search for the band edges over many further k-points): 8 s on 16 vCPUs (AMD EPYC)."]}}